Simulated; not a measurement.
{"material": "amorphous SiO₂/largely crystalline HfO₂ with an oxide layer of 75% Sc and 25% V", "family": "dipole layers between amorphous silica and largely crystalline hafnia", "design": {"dopant": "V", "codopant": "Sc", "share": 75}, "added_cations_1e14_per_cm2": {"Sc": 5.44, "V": 1.81}, "method": "Learned potentials made this structure. NEP89 quenched the two films, and PET-MAD relaxed them, and then, with every mass set to 25 u, melted the middle of the stack at 5000 K, held it at 3200 K for 4.5 ps, cooled it to 1400 K in 9 ps and then to 100 K, and relaxed it. r²SCAN at 500 eV (PAW, Γ point, dipole correction) then relaxed it for up to 12 steps, towards 0.12 eV/Å. Atoms tagged 0 stayed where the potentials put them, and those tagged 2 moved as one body. The undoped stacks' and crystalline oxides' values were calculated beforehand in the DFT code, with the same PAW files. A threshold shift is the vacuum step of a blank, which is the same stack with a layer of HfO₂, less this stack's.", "check_against_measurements": "This method missed its check: for six elements, differences between mean shifts were 0.32 V off, where 0.25 was allowed and predicting no change gives 0.44. That supports a large change's direction, and not its size. The other quantities are unchecked. Measured with Sc alone, in other stacks: −0.05 V for a whole film of its oxide, with fixed charge taken out (Adachi et al., ECS Transactions 11(4), 157, 2007). No measured shift was compared for V.", "limits": "There is no silicon channel, gate metal or fixed charge, and the layer was put at the interface by hand. The potentials have no explicit long-range electrostatics. PET-MAD's energies favour large dipoles more than r²SCAN's do, so it probably exaggerates differences between layers. The slab's free faces can set its gap. The melt's height is fixed by an assumed volume for each oxide, which the added thickness mostly repeats.", "note": "This is one small glass. Its step scatters from glass to glass by 0.6 to 1.2 V, depending on the layer, so only the mean of many is a prediction. A state's shares are as the DFT code divides it among the atoms, and another division would give other shares.", "zero_of_the_shifts": "The blank only adds HfO₂ to HfO₂, which should shift nothing, yet its vacuum step lies 0.26 ± 0.05 V from that of the stack with no layer, for an unknown cause. So the zero of these shifts is unsure by about that much, and those from the blank were mostly more negative than the measured ones. This layer's mean shift is negative from the blank and positive from the stack with no layer, so the calculation doesn't show which way it moves a threshold.", "threshold_shift_of_all_cells_V": {"mean": -0.195, "standard_error": 0.083, "cells": 126, "mean_from_the_stack_with_no_layer": 0.074}, "r2SCAN": {"vacuum_step_hafnia_less_silica_eV": -1.633, "slab_gap_eV": 2.049, "highest_filled_state_shares": {"O": 0.94, "Si": 0.03, "Hf": 0.02, "Sc": 0.01, "V": 0.0}, "lowest_empty_state_shares": {"O": 0.25, "Si": 0.0, "Hf": 0.03, "Sc": 0.0, "V": 0.72}, "threshold_shift_V": -0.262, "largest_force_left_eV_per_angstrom": 0.113, "dopants": {"Sc": {"effective_coordination_number": 4.8, "oxygen_bond_angstrom": 2.057, "share_of_its_oxygens_on_Si": 0.44, "share_of_its_oxygens_on_Hf": 0.64}, "V": {"effective_coordination_number": 4.16, "oxygen_bond_angstrom": 1.735, "share_of_its_oxygens_on_Si": 0.22, "share_of_its_oxygens_on_Hf": 0.78}}, "Si_O_Si_bridges": 42, "oxygens_on_one_Si": 12, "O_O_bonds": 0}, "structure_from_the_learned_potentials": {"cell_angstrom": [10.5, 10.5, 29.0], "elements": "O O O O Si Si O Si Si Si Si O O Si O O O O Si O O O Si O O O Si Si O Si Si Si Si O O O O Si O O O Si O Si O O O O Si O O O O O O Si Si O Si O O O O O Si O O O O Si O O Hf O O O O O O O O O O O O O O Hf O Hf O Hf O O Hf O O O O O Hf Hf O Hf O O O O O Hf O Hf Hf Hf O Hf O Hf O Hf O O O O O O Hf Hf Hf O Hf O O O Hf Hf Hf O O O O Hf Hf O O O O O O O Sc O O O O V O Sc Sc Sc O O Sc V Sc O", "tags": "1110011010111111010010010010010001010111011110111000001101001110101001011121111211222112221122121211212122222221122212121212111222121121211211121111111111111111111111", "positions_angstrom": [[1.343, 5.819, 10.992], [3.876, 0.021, 15.427], [3.712, 6.906, 10.272], [1.158, 9.436, 7.283], [10.282, 9.322, 8.09], [4.995, 2.512, 12.868], [0.238, 10.215, 12.051], [3.871, 9.848, 6.598], [9.15, 3.262, 14.437], [7.702, 5.45, 6.549], [3.722, 0.254, 9.534], [1.806, 8.4, 11.006], [10.208, 4.668, 9.244], [6.684, 6.121, 12.631], [2.772, 10.164, 12.863], [2.336, 2.606, 16.432], [6.388, 6.367, 6.35], [7.53, 7.333, 13.293], [8.786, 3.986, 8.942], [4.925, 8.612, 6.428], [1.458, 3.274, 10.533], [4.45, 1.598, 8.919], [5.206, 7.167, 7.111], [9.944, 7.701, 11.857], [5.641, 7.363, 8.676], [8.546, 9.056, 5.51], [4.313, 10.094, 12.375], [4.771, 2.083, 7.406], [7.656, 3.997, 5.815], [1.186, 4.681, 9.852], [1.164, 9.407, 5.672], [3.706, 4.853, 8.006], [9.131, 0.048, 5.913], [4.873, 4.911, 9.165], [3.899, 6.18, 7.07], [8.168, 3.436, 10.332], [9.299, 10.493, 7.542], [7.861, 3.524, 11.915], [5.168, 0.922, 12.689], [5.666, 5.514, 13.685], [9.624, 7.906, 7.629], [0.255, 8.887, 11.161], [3.065, 6.708, 12.724], [4.579, 9.147, 15.026], [4.455, 9.885, 10.736], [0.422, 7.996, 5.264], [2.503, 0.964, 10.367], [6.139, 6.35, 11.123], [5.162, 6.368, 9.858], [3.931, 3.467, 7.174], [6.352, 2.299, 7.274], [4.395, 0.877, 6.363], [0.125, 0.099, 5.206], [2.744, 9.601, 5.413], [4.958, 9.003, 13.407], [1.29, 0.311, 13.126], [9.46, 7.758, 5.993], [5.966, 9.08, 15.891], [7.792, 2.586, 6.62], [8.871, 6.288, 5.773], [8.036, 5.115, 12.374], [0.933, 9.188, 16.719], [8.896, 2.738, 12.886], [8.246, 1.367, 5.63], [2.341, 2.25, 11.38], [8.867, 2.793, 7.831], [1.505, 1.88, 12.718], [2.251, 5.004, 8.705], [7.91, 5.144, 8.155], [2.461, 6.968, 11.237], [3.472, 9.816, 8.185], [10.317, 9.349, 9.675], [1.777, 2.436, 18.515], [0.259, 3.686, 17.801], [1.484, 9.505, 23.791], [3.168, 6.162, 20.07], [6.532, 7.95, 18.324], [7.716, 3.52, 15.103], [5.617, 5.85, 19.399], [6.726, 6.007, 23.794], [3.257, 9.596, 20.181], [9.273, 7.072, 15.141], [1.798, 7.755, 21.974], [9.541, 9.51, 23.741], [9.538, 6.014, 23.749], [8.582, 6.02, 20.123], [3.135, 2.516, 20.133], [5.578, 0.757, 23.363], [4.328, 4.264, 21.781], [8.17, 6.01, 22.272], [8.51, 9.437, 20.009], [4.838, 7.931, 19.538], [4.328, 0.757, 21.776], [7.054, 4.259, 21.978], [9.705, 0.732, 19.64], [7.053, 0.758, 21.978], [0.675, 5.415, 19.862], [4.284, 6.017, 23.739], [8.102, 4.196, 18.168], [0.55, 0.829, 18.004], [5.582, 4.259, 23.366], [4.526, 0.787, 19.678], [7.052, 7.759, 21.981], [4.456, 4.271, 19.641], [1.801, 0.757, 21.974], [9.58, 0.759, 21.788], [9.54, 2.508, 23.743], [6.727, 9.509, 23.794], [1.799, 4.261, 21.968], [2.916, 9.506, 22.258], [4.285, 9.51, 23.731], [2.033, 9.524, 18.424], [0.12, 7.433, 16.515], [0.336, 0.757, 23.369], [9.58, 4.261, 21.789], [5.578, 7.758, 23.366], [9.18, 7.231, 17.925], [0.336, 4.258, 23.37], [5.798, 9.795, 19.632], [0.334, 7.756, 23.372], [2.856, 4.385, 18.39], [1.482, 6.004, 23.792], [0.5, 9.599, 19.832], [1.483, 2.511, 23.785], [5.456, 3.492, 17.208], [5.663, 2.595, 19.76], [6.989, 2.529, 18.252], [2.919, 6.009, 22.261], [8.168, 9.509, 22.27], [4.286, 2.51, 23.73], [9.562, 4.071, 19.59], [6.727, 2.508, 23.79], [8.314, 0.918, 18.062], [3.153, 0.812, 18.171], [8.17, 2.508, 22.268], [9.781, 7.872, 19.752], [2.917, 2.51, 22.256], [8.324, 2.471, 20.103], [0.363, 2.444, 19.998], [9.581, 7.756, 21.788], [3.604, 8.226, 18.083], [1.019, 3.993, 15.919], [6.977, 9.785, 17.665], [4.328, 7.757, 21.778], [1.265, 5.839, 16.973], [4.852, 2.816, 14.469], [1.123, 7.139, 14.501], [8.515, 9.438, 16.325], [0.681, 0.093, 14.563], [3.723, 7.745, 15.28], [9.562, 6.47, 13.285], [2.672, 5.006, 14.94], [10.173, 4.58, 14.353], [6.326, 3.162, 12.193], [10.075, 2.368, 15.442], [1.867, 5.908, 18.847], [3.733, 2.924, 11.902], [7.348, 6.128, 18.224], [6.031, 4.454, 15.392], [4.213, 1.774, 16.212], [6.803, 6.12, 16.27], [1.165, 7.56, 18.735], [10.14, 0.3, 16.162], [2.707, 6.611, 14.408], [7.418, 7.732, 15.291], [5.732, 0.924, 17.577]]}, "structure_after_r2SCAN": {"cell_angstrom": [10.5, 10.5, 29.0], "elements": "O O O O Si Si O Si Si Si Si O O Si O O O O Si O O O Si O O O Si Si O Si Si Si Si O O O O Si O O O Si O Si O O O O Si O O O O O O Si Si O Si O O O O O Si O O O O Si O O Hf O O O O O O O O O O O O O O Hf O Hf O Hf O O Hf O O O O O Hf Hf O Hf O O O O O Hf O Hf Hf Hf O Hf O Hf O Hf O O O O O O Hf Hf Hf O Hf O O O Hf Hf Hf O O O O Hf Hf O O O O O O O Sc O O O O V O Sc Sc Sc O O Sc V Sc O", "tags": "1110011010111111010010010010010001010111011110111000001101001110101001011121111211222112221122121211212122222221122212121212111222121121211211121111111111111111111111", "positions_angstrom": [[1.343, 5.792, 10.989], [3.684, -0.033, 15.37], [3.599, 6.968, 10.093], [1.158, 9.436, 7.283], [10.282, 9.322, 8.09], [4.883, 2.593, 12.837], [0.119, 10.184, 12.042], [3.871, 9.848, 6.598], [9.008, 3.378, 14.488], [7.702, 5.45, 6.549], [3.712, 0.262, 9.516], [1.699, 8.395, 10.961], [10.189, 4.706, 9.221], [6.539, 6.183, 12.623], [2.657, 10.103, 12.799], [2.328, 2.759, 16.256], [6.388, 6.367, 6.35], [7.404, 7.392, 13.251], [8.786, 3.986, 8.942], [4.925, 8.612, 6.428], [1.372, 3.248, 10.468], [4.45, 1.598, 8.919], [5.206, 7.167, 7.111], [9.794, 7.674, 11.687], [5.641, 7.363, 8.676], [8.546, 9.056, 5.51], [4.206, 10.117, 12.333], [4.771, 2.083, 7.406], [7.656, 3.997, 5.815], [1.164, 4.682, 9.825], [1.164, 9.407, 5.672], [3.706, 4.853, 8.006], [9.131, 0.048, 5.913], [4.851, 4.919, 9.184], [3.899, 6.18, 7.07], [8.164, 3.457, 10.343], [9.299, 10.493, 7.542], [7.754, 3.572, 11.899], [4.956, 0.994, 12.685], [5.531, 5.543, 13.663], [9.624, 7.906, 7.629], [0.155, 8.883, 11.114], [3.153, 6.803, 12.578], [4.516, 9.156, 14.966], [4.422, 9.886, 10.716], [0.422, 7.996, 5.264], [2.502, 0.983, 10.353], [5.972, 6.441, 11.144], [5.078, 6.405, 9.831], [3.931, 3.467, 7.174], [6.352, 2.299, 7.274], [4.395, 0.877, 6.363], [0.125, 0.099, 5.206], [2.744, 9.601, 5.413], [4.901, 9.058, 13.357], [1.206, 0.314, 13.05], [9.46, 7.758, 5.993], [5.926, 9.257, 15.772], [7.792, 2.586, 6.62], [8.871, 6.288, 5.773], [7.873, 5.167, 12.34], [0.915, 9.382, 16.607], [8.74, 2.832, 12.953], [8.246, 1.367, 5.63], [2.294, 2.281, 11.332], [8.867, 2.793, 7.831], [1.459, 1.874, 12.652], [2.251, 5.004, 8.705], [7.91, 5.144, 8.155], [2.416, 6.995, 11.142], [3.472, 9.816, 8.185], [10.265, 9.422, 9.658], [1.85, 2.662, 18.352], [0.306, 3.907, 17.652], [1.616, 9.738, 23.574], [3.274, 6.424, 19.816], [6.625, 8.18, 18.117], [7.605, 3.509, 15.275], [5.729, 6.13, 19.293], [6.858, 6.24, 23.576], [3.367, 9.822, 19.966], [9.322, 7.429, 14.916], [1.93, 7.988, 21.757], [9.674, 9.743, 23.524], [9.67, 6.247, 23.531], [8.699, 6.258, 19.922], [3.274, 2.757, 19.898], [5.711, 0.99, 23.145], [4.461, 4.497, 21.564], [8.303, 6.243, 22.054], [8.62, 9.657, 19.804], [4.929, 8.16, 19.335], [4.46, 0.99, 21.559], [7.186, 4.492, 21.761], [9.806, 0.946, 19.448], [7.185, 0.991, 21.76], [0.787, 5.648, 19.665], [4.416, 6.25, 23.522], [8.193, 4.435, 18.016], [0.631, 1.055, 17.845], [5.715, 4.492, 23.148], [4.625, 1.045, 19.486], [7.185, 7.992, 21.763], [4.626, 4.473, 19.288], [1.934, 0.99, 21.757], [9.713, 0.991, 21.57], [9.672, 2.741, 23.525], [6.859, 9.742, 23.576], [1.931, 4.494, 21.751], [3.048, 9.739, 22.04], [4.418, 9.742, 23.514], [2.124, 9.736, 18.22], [0.201, 7.614, 16.291], [0.468, 0.99, 23.152], [9.712, 4.494, 21.572], [5.71, 7.991, 23.149], [9.273, 7.416, 17.704], [0.469, 4.49, 23.152], [5.899, 10.059, 19.388], [0.466, 7.988, 23.155], [2.9, 4.601, 18.178], [1.615, 6.236, 23.575], [0.611, 9.81, 19.642], [1.615, 2.743, 23.568], [5.47, 3.956, 17.364], [5.817, 2.775, 19.611], [7.125, 2.762, 18.082], [3.051, 6.241, 22.043], [8.301, 9.742, 22.053], [4.418, 2.742, 23.513], [9.677, 4.308, 19.404], [6.859, 2.741, 23.572], [8.396, 1.118, 17.865], [3.236, 1.036, 17.973], [8.303, 2.741, 22.051], [9.888, 8.091, 19.527], [3.05, 2.743, 22.038], [8.442, 2.681, 19.875], [0.476, 2.668, 19.843], [9.713, 7.988, 21.57], [3.711, 8.465, 17.867], [1.003, 4.138, 15.758], [6.987, 10.042, 17.472], [4.46, 7.99, 21.561], [1.346, 6.017, 16.751], [4.812, 2.899, 14.443], [1.187, 7.251, 14.3], [8.48, 9.656, 16.148], [0.603, 0.182, 14.49], [3.773, 7.694, 15.215], [9.41, 6.543, 13.181], [2.605, 5.017, 14.662], [9.952, 4.751, 14.37], [6.224, 3.169, 12.123], [10.051, 2.509, 15.376], [1.978, 6.129, 18.637], [3.63, 3.048, 11.88], [7.427, 6.355, 18.081], [5.962, 4.628, 15.406], [4.102, 1.731, 16.039], [6.882, 6.279, 16.106], [1.262, 7.768, 18.522], [10.098, 0.479, 16.08], [2.739, 6.645, 14.24], [7.446, 7.961, 15.2], [5.798, 1.249, 17.302]]}, "run_times": ["melt and quench of 2 cells with the learned potential PET-MAD, 64 runs (166 atoms): 2,687 to 6,491 s each on 4 vCPUs (AMD EPYC, Intel Xeon).", "r²SCAN relaxation, 128 runs (166 atoms): 112 to 1,077 s each on 16 vCPUs (AMD EPYC, Intel Xeon).", "HSE06 single point, 4 runs (166 atoms): 555 to 1,062 s each on 16 vCPUs (AMD EPYC, Intel Xeon)."]}